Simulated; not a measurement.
{"formula": "LiMoSiO4", "space_group": "Cmcm", "property": "Bader charges", "method": {"name": "r²SCAN+U (U = 2.7 eV on Mo), with Bader's analysis of the density", "program": "our DFT code", "known_error": "In our tests on over 100 crystals, our DFT code's and VASP's mean charges of an element differed by 0.01 e in the median, and by about 0.3 e at most, in perchlorates, where our DFT code's match a calculation with all the electrons."}, "notes": ["A Bader charge is not an oxidation state: in a salt it's usually smaller, and in an alloy it also counts how the atoms share the space.", "Our own script averages the atoms' charges, and gives any maximum of the density on a bond between two like atoms of a non-metal or metalloid to those atoms.", "The remaining notes are on the crystal's structure and ground state.", "The gap in r²SCAN+U may be too narrow, but a U on Mo or W can also open a gap in a crystal that is really a metal.", "r²SCAN+U can choose the wrong magnetic order, or give one to a crystal that really has none."], "caution": "The crystal's structure or ground state is in some doubt; see the notes after the results.", "values": {"mean_charges_e": {"Li": 0.9, "Mo": 2.02, "Si": 3.31, "O": -1.56}, "mean_basin_volumes_Å3": {"Li": 3.1, "Mo": 12.2, "Si": 2.9, "O": 13.8}}, "structure": {"cell": {"a": 5.612, "b": 8.491, "c": 6.161}, "sites": [["Li", "4c", 0, 0.3372, 0.25], ["Mo", "4a", 0, 0, 0], ["Si", "4c", 0, 0.6502, 0.25], ["O", "8f", 0, 0.2464, 0.5326], ["O", "8g", 0.2309, 0.5258, 0.25]], "relaxed_in": "r²SCAN+U (U = 2.7 eV on Mo)", "starting_structure": "a calculated one from the Alexandria database"}, "ground_state": {"method": "r²SCAN+U", "program": "our DFT code", "energy_above_hull_meV_per_atom": 0, "magnetic_order": "antiferromagnetic"}, "notes_on_the_results": {"notes": ["The remaining notes are on the crystal's structure and ground state.", "A U works against bonds between atoms of Mo or W, and favours moments in their place. In this crystal, atoms of Mo or W have moments, and their polyhedra share edges or faces. Not all such neighbours really bond. But if these do, their moments, their couplings and the gap may be false, and a form with shorter bonds may be more stable. An oxide may also seem much more stable than it is: of 36 with such moments, the U lowered the energy above the hull in 28, and by over 100 meV per atom in 11."]}, "run_times": {"this_property": ["Our DFT code, r²SCAN+U single point with Bader charges (28 atoms, 140 k-points, spin-polarised): 42 s on 16 vCPUs (Intel Xeon)."]}}